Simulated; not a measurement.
{"formula": "GaAlO3", "space_group": "R32", "property": "point defect", "of": {"defect": "Al on Ga's site"}, "method": {"name": "r²SCAN supercell at one k-point, searched from several starting structures in PBEsol, corrected for its size, and set against HSE06's band edges, with the energies of the states that are stable or nearly so from a larger supercell of 190 atoms", "program": "VASP 6.6.1, with our DFT code for the band edges and the permittivity, and pydefect 0.10.1 for the correction", "known_error": "This sort of defect wasn't checked systematically, but donors' levels deeper than 0.1 eV were 0.4 eV from measured ones on average, and anion vacancies' 0.6 eV; formation energies were 0.5 eV off for Schottky and Frenkel pairs, nearly all in halides, and a like calculation of neutral oxygen vacancies was 0.8 eV off; those tests had no larger supercell."}, "notes": ["Charges from +2 to −2 were calculated, in a supercell of 80 atoms whose images lie 9.8 Å apart. There, at one mean-value k-point, away from Γ, VASP relaxed 23 defect structures with PBEsol, and then, with r²SCAN, the best at each charge that the defect held. A relaxation stops, often at its first step in the second functional, once it is predicted to gain under 4 meV more in the first or 8 meV in the second, and that gain is counted. One that runs out of steps may have up to 50 meV left. The size correction (after Kumagai and Oba) uses a static permittivity of 10.7 to 14.9 by axis.", "O₂ is taken as no richer than at 1000 K and 1 bar, and all else is at 0 K.", "An electron that might trap itself beside it wasn't sought. Only the nearest neighbours are listed, so longer bonds may be left out. HSE06 often makes so wide a gap too narrow, by a few tenths of an eV or, in the widest, by over 2 eV, so levels may lie further from one edge or both than is given, and one just inside the true gap may be missed. The edges' error also passes into the formation energies of charged states, and of those with a shallow or localised carrier.", "The remaining notes are on the crystal's structure and ground state.", "The gap in r²SCAN is typically 20 to 30% too narrow, by our tests."], "caution": "Some of these results are doubtful; see the notes after them.", "structure": {"cell": {"a": 4.876, "c": 13.212}, "sites": [["Ga", "6c", 0, 0, 0.1043], ["Al", "6c", 0, 0, 0.3971], ["O", "9d", 0.3165, 0, 0], ["O", "9e", 0.7055, 0, 0.5]], "relaxed_in": "r²SCAN", "starting_structure": "an ordered model of a disordered alloy, made by putting other elements into a structure from the Materials Project or the Crystallography Open Database and relaxing it with the learned potential PET-OMat"}, "values": {"host_band_gap_eV": 6.02, "stable_charges": [0], "transition_levels": [], "formation_energy_with_fermi_level_at_valence_band_top_eV": {"0": -0.14}, "formation_energy_with_fermi_level_in_mid_gap_eV": -0.14, "growth_for_these_energies": {"favours_the_defect": "most", "chemical_potentials_from_elements_at_0_K_eV": {"Al": -3.23, "Ga": -0.18}, "in_equilibrium_with": ["the phases into which the crystal would decompose, in its place", "solid Al₂O₃ from the Materials Project"]}}, "ground_state": {"method": "r²SCAN", "program": "our DFT code", "energy_above_hull_meV_per_atom": 20, "magnetic_order": "none"}, "notes_on_the_results": {"notes": ["Its formation energy is below zero at every Fermi level, so either the crystal takes up this defect in bulk, or a competing phase that would limit it isn't listed.", "Aligned by the mean electrostatic potential, HSE06's valence-band top lies 0.85 eV below r²SCAN's, and its conduction-band bottom 0.22 eV above r²SCAN's, whose gap is 4.96 eV with the supercell's settings. Unless it is said below, a deep level stays put while those edges move, so its depth changes by that edge's shift.", "With r²SCAN, VASP also relaxed the states that are stable or nearly so in a larger supercell, of 190 atoms whose images lie 13.0 Å apart, and corrected them likewise. That changed their energies by −0.01 eV at +1 with the hole trapped and 0.00 eV at 0. The results include those changes, while the structures, the relaxation that follows a capture and any other state's energy are the first cell's. Counting from the valence-band top, the first cell alone gave (+1/0) at 0.76 eV. Not all of that is settled.", "At a charge of 0, it has 6 O at 1.86 to 2.00 Å, where Ga had 6 O at 1.91 to 2.07 Å. At a charge of +1 the defect has the localised hole. 73% of its orbital is on one O, with 6% on another O nearby. The first O's 3 bonds to Al, of 1.87 to 1.99 Å, lengthen by between 0.03 and 0.15 Å, and its bond to Ga, of 2.08 Å, lengthens by 0.31 Å. The O moves 0.19 Å relative to those neighbours.", "At a charge of +2 it or the atoms near it can rearrange, but the best such structure that was found misses being stable by 0.52 eV where it comes nearest: it has 6 O at 1.77 to 2.08 Å, where Ga had 6 O at 1.91 to 2.07 Å, and lies 0.3 Å off the site, and one O atom has moved 0.9 Å off its site.", "These energies put the crystal 20 meV per atom above its competing phases of other formulas, which is within the functional's error, so it is taken as level with them, which narrows the chemical potentials' range or fixes them.", "The following capture's numbers are only for information, and aren't settled, since the energy of one of its two charges isn't. At a charge of +1 the defect can capture an electron from the conduction-band bottom, which frees 5.25 eV. The atoms then move, by 2.0 amu^½ Å in mass-weighted distance, and give 1.44 eV to phonons, so the emission peaks at 3.82 eV. Of that relaxation, 0.42 eV is the correction for the cell's size, mostly for the ions' polarisation beyond it. The motion and its forces are only those within the cell. By the forces that set off that motion, the phonons' mean energy is 67 meV, and so the Huang–Rhys factor is 22. That makes the band 0.73 eV wide at half its height in the cold, and 0.79 eV at 300 K. The two states' parabolas cross 2.5 eV up, which is the classical barrier to capture without light. Any error in HSE06's gap passes into these energies.", "A hole traps itself beside it by 0.77 eV, and in the perfect crystal by 0.76 eV, so the defect hardly binds it, and the energy and levels at a charge of +1 aren't counted.", "These numbers aren't settled, and are only for information. With the Fermi level at the valence-band top, the formation energy came out at −0.39 eV at a charge of +2 and −0.91 eV at +1. A localised carrier's energy is from an orbital of the distorted cell without it, and moves with its band edge from r²SCAN to HSE06. Counted from the valence-band top, the runs put the level (+1/0) at 0.77 eV."]}, "run_times": {"this_property": ["Our DFT code, r²SCAN single point (10 atoms, 100 k-points): 5 s on 4 vCPUs (AMD EPYC).", "Our DFT code, HSE06 single point with band energies (10 atoms, 4×4×4 k-mesh, bands at 3 k-points): 18 s on 16 vCPUs (AMD EPYC).", "Our DFT code, r²SCAN single point with band energies (10 atoms, 6×6×6 k-mesh, bands at 4 k-points): 8 s on 4 vCPUs (AMD EPYC).", "Our DFT code, r²SCAN DFPT Γ-point phonons, permittivity and Born charges with their ground state (10 atoms, 100 k-points, further k-points of its own for the field's response): 11 s on 16 vCPUs (AMD EPYC).", "pydefect, finite-size charge corrections, 28 runs: 2 to 4 s each on 4 vCPUs (AMD EPYC), summing to 77 s.", "Its runs, timed or not, include those on the perfect crystal, and any on an element, but not those behind its hull of competing phases."]}}